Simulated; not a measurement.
{"formula": "VPd3", "space_group": "I4/mmm", "property": "core-level shift in X-ray photoemission", "of": {"line": "Pd 3d", "reference": "palladium, in space group 225"}, "method": {"name": "r²SCAN without spin–orbit coupling, with a core electron lifted to the Fermi level on one atom in a supercell of 32 atoms, and the valence electrons relaxed (ΔSCF). Our own script subtracts the reference crystal's result", "program": "VASP 6.6.1", "known_error": "Our only tests on magnets were ten lines of Fe, Co, Ni, NiO, Co₃Sn₂S₂, CuBi₂O₄ and VN (to which r²SCAN gives moments), of which divalent Cu's lay 1.5 eV below the measured one, and the others from 0.7 below to 0.4 above, while in ionic oxides without moments most lines were about 1 eV too high."}, "notes": ["The sites of Pd are numbered as the structure lists them, and a value without a site is the mean over its atoms.", "A positive shift is a higher binding energy than the reference's. The initial-state part is from the level's depth in the ground state, and the screening part is positive where the hole is screened less well than in the reference. Satellites, vibrations and surfaces are left out.", "The level's depth is from the crystal's own cell, and the screening part from two runs of the supercell with the same settings, with the hole and without. There the hole's atom is a species of its own, and the others may have softer PAW files.", "The reference was calculated at its measured structure.", "The remaining notes are on the crystal's structure and ground state.", "r²SCAN can give a metal moments that are too large, or that the real one lacks, and can choose the wrong order."], "values": {"binding_energy_from_the_fermi_level_eV": 335.89, "binding_energy_shift_eV": 0.81, "initial_state_part_eV": 0.41, "screening_part_eV": 0.4, "binding_energy_from_the_fermi_level_by_site_eV": {"Pd1": 335.83, "Pd2": 335.92}, "binding_energy_shift_by_site_eV": {"Pd1": 0.75, "Pd2": 0.84}, "initial_state_part_by_site_eV": {"Pd1": 0.35, "Pd2": 0.45}, "screening_part_by_site_eV": {"Pd1": 0.41, "Pd2": 0.39}, "counted_from": "the Fermi level", "reference_counted_from": "the Fermi level"}, "structure": {"cell": {"a": 3.849, "c": 7.826}, "sites": [["V", "2a", 0, 0, 0], ["Pd", "2b", 0, 0, 0.5], ["Pd", "4d", 0, 0.5, 0.25]], "relaxed_in": "r²SCAN", "starting_structure": "a measured one from the Crystallography Open Database"}, "ground_state": {"method": "r²SCAN", "program": "our DFT code", "energy_above_hull_meV_per_atom": 0, "magnetic_order": "antiferromagnetic"}, "notes_on_the_results": {"notes": ["The spins were started in the crystal's antiferromagnetic order. The reference, palladium, is calculated with no moments allowed, so any shift includes what the moments themselves do."]}, "run_times": {"this_property": ["VASP, r²SCAN ground state with its core levels, 2 runs: 15 s (1 atom, 24×24×24 k-mesh) and 6.8 min (8 atoms, 810 k-points, spin-polarised) on 16 vCPUs (AMD EPYC).", "VASP, r²SCAN ΔSCF core-level binding energy from a ground state and a core-hole run, 3 runs: from 4.9 min (27 atoms, 4×4×4 k-mesh) to 8.0 min (32 atoms, 48 k-points, spin-polarised) on 16 vCPUs (AMD EPYC), summing to 20 min.", "Together these used 7.2 vCPU-hours.", "Its runs, timed or not, include those on its reference."]}}